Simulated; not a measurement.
{"formula": "CsBa2Cr2F11", "space_group": "I4/mmm", "property": "orbital make-up of the electronic states", "method": {"name": "r²SCAN+U (U = 1 eV on Cr), with Löwdin's projections of the states", "program": "our DFT code", "known_error": "In our tests on eleven compounds of Cr to Ni, VASP's U, which acts on other orbitals than our DFT code's, gave the d states 1 to 9 points more of the valence edge, in one made the lowest empty state another band's, and moved the d states' centre up by up to 0.4 eV and the anion's p down by up to 0.6 in the five where those were compared, while another choice of orbitals often changes a share by 10 to 60% of itself."}, "notes": ["Our DFT code projects the states on free atoms' orbitals, made orthogonal by Löwdin's method, and our own script averages over energy, so counts and shares are approximate.", "A shell's centre is the mean energy of the middle 80% of its filled states, over all its element's atoms, and its marks are the means around their 10% and 90% points. Its count includes its share of the bonds, so a formally empty shell has one too.", "What a shell has below the lowest energy that is counted, as in the 2s bands of N, O and F, is left out, so its count can be short.", "Energies are from the valence-band top, and states are counted down to −12 eV, or −17 for Cs 5p and Ba 5p. A shell may have gaps between its marks, so its centre is a mean and needn't be a level. Weight in a distant band can pull a mark far out, and the centre too.", "The U lowers the filled states of the shell that it acts on and raises the empty ones, so these figures depend on its size.", "The shares of the highest filled and the lowest empty state are means over any states that are degenerate with them. Those within 0.3 eV can differ, since a flatter band nearby can outweigh that state.", "The rest of the states lies in shells that aren't named, such as most elements' outer s, or in no orbital, as between the atoms. Most metals' empty p shells aren't projected on, so their neighbours' counts and shares take in part of that weight.", "The empty d shell of Ba is projected on for the shares, and not for the counts.", "The empty d shell of Cs isn't projected on, so the other atoms' shares take in part of that weight.", "The d shell of Ba is wide enough to take in part of the neighbours' states, so its weight in the filled states can be too high.", "These states are calculated without spin–orbit coupling, which would split Ba 5p and Cs 5p.", "The remaining notes are on the crystal's structure and ground state.", "In our tests on five chlorides and bromides, the gap in r²SCAN with a U was up to 1.5 eV too narrow. We have tested no fluoride, whose gap may be several eV too narrow.", "r²SCAN+U can choose the wrong magnetic order, or give one to a crystal that really has none."], "structure": {"cell": {"a": 6.022, "c": 15.205}, "sites": [["Cs", "2a", 0, 0, 0], ["Ba", "4d", 0, 0.5, 0.25], ["Cr", "4e", 0, 0, 0.3736], ["F", "2b", 0, 0, 0.5], ["F", "4e", 0, 0, 0.2486], ["F", "16m", 0.2238, 0.2238, 0.3654]], "relaxed_in": "r²SCAN+U (U = 1 eV on Cr)", "starting_structure": "a measured one from the Crystallography Open Database"}, "values": {"filled_shells": {"Cs 5p": {"electrons_per_atom": 6.0, "centre_eV": -5.88, "lower_mark_eV": -6.0, "upper_mark_eV": -4.5}, "Ba 5p": {"electrons_per_atom": 5.9, "centre_eV": -10.5, "lower_mark_eV": -10.6, "upper_mark_eV": -9.4}, "Cr 3d": {"electrons_per_atom": 3.9, "centre_eV": -1.96, "lower_mark_eV": -4.8, "upper_mark_eV": 0.0}, "F 2p": {"electrons_per_atom": 5.7, "centre_eV": -3.41, "lower_mark_eV": -4.8, "upper_mark_eV": -2.4}}, "shares_within_0.3_eV_of_the_valence_band_top_percent": {"Cr 3d": 70, "F 2p": 26, "Ba 5d": 1, "the rest": 3}, "shares_within_0.3_eV_of_the_conduction_band_bottom_percent": {"Cr 3d": 74, "F 2p": 17, "Ba 5d": 1, "the rest": 8}, "shares_of_the_highest_filled_state_percent": {"Cr 3d": 70, "F 2p": 27, "Ba 5d": 1, "the rest": 2}, "shares_of_the_lowest_empty_state_percent": {"Cr 3d": 75, "F 2p": 14, "Ba 5d": 2, "the rest": 9}}, "ground_state": {"method": "r²SCAN+U", "program": "our DFT code", "energy_above_hull_meV_per_atom": 0, "magnetic_order": "antiferromagnetic"}, "notes_on_the_results": {"notes": ["The highest energy at which Cs 5p holds most of the states is −5.87 eV, and the next band begins 0.15 eV above that. The highest energy at which Ba 5p holds most of the states is −10.32 eV, and the next band begins 4.15 eV above that."]}, "run_times": {"this_property": ["Our DFT code, r²SCAN+U single point with density of states, 2 runs (16 atoms, 5×5×5 k-mesh, 10×10×10 k-mesh for the density of states, spin-polarised): 71 to 79 s each on 16 vCPUs (AMD EPYC).", "Of these, the runs added for the analysis of the shells (methods run: r²SCAN+U) used 19 vCPU-minutes.", "Of these, the runs added for the analysis of the band edges (methods run: r²SCAN+U) used 21 vCPU-minutes.", "A calculation may also rest on runs that weren't added for it."]}}